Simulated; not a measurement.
{"formula": "SbO2F", "space_group": "Cc", "property": "point defect", "of": {"defect": "F on O's site", "site": ["O", "4a", 0.0665, 0.0781, 0.7489]}, "method": {"name": "HSE06 supercell at one k-point, with the atoms held where r²SCAN left them after a search in PBEsol, and corrected for its size", "program": "VASP 6.6.1, with our DFT code for the band gap and the permittivities, and pydefect 0.10.1 for the correction"}, "notes": ["Charges from +1 to −1 were calculated, in a supercell of 64 atoms whose images lie 10.1 Å apart. There, at one mean-value k-point, away from Γ, VASP relaxed twelve defect structures with PBEsol, and then, with r²SCAN, the best at each charge that the defect held. A relaxation stops, often at its first step in the second functional, once it is predicted to gain under 4 meV more in the first or 8 meV in the second, and that gain is counted. One that runs out of steps may have up to 50 meV left. The size correction (after Kumagai and Oba) uses a static permittivity of 8.8 to 14.1 by axis. Of two sites it is on the one that is lowest at a charge of +1, by 0.13 eV in PBEsol. Its other charges were started only there, and on another site its levels may differ.", "Only the nearest neighbours are listed, so longer bonds may be left out.", "The remaining notes are on the crystal's structure and ground state.", "The gap in r²SCAN is typically 20 to 30% too narrow, by our tests."], "caution": "Some of these results are doubtful; see the notes after them.", "values": {"host_band_gap_eV": 3.23, "stable_charges": [1, 0], "further_charges_may_be_stable": true, "transition_levels": [{"charges": "+1/0", "above_valence_band_eV": 3.18, "below_conduction_band_eV": 0.05, "kind": "shallow donor"}]}, "structure": {"cell": {"a": 8.618, "b": 5.17, "c": 5.468, "beta": 124.58}, "sites": [["Sb", "4a", 0, 0.2185, 0], ["O", "4a", 0.0665, 0.0781, 0.7489], ["O", "4a", 0.2403, 0.3804, 0.2622], ["F", "4a", 0.4315, 0.0559, 0.7495]], "relaxed_in": "r²SCAN", "starting_structure": "a calculated one from the Materials Project"}, "ground_state": {"method": "r²SCAN", "program": "our DFT code", "energy_above_hull_meV_per_atom": 24, "magnetic_order": "none"}, "notes_on_the_results": {"notes": ["VASP then ran HSE06 on two of the defect's structures and on the perfect cell, with the atoms held. Those are the states that were stable in r²SCAN or might become so, and the hybrid hasn't tested any other charge. The valence-band top is the perfect cell's highest level, moved by r²SCAN's step from its k-point to the true top, and the gap of 3.2 eV is HSE06's by our DFT code. These values leave out spin–orbit coupling, which hardly changes the ground state's gap.", "As the Fermi level rises through the gap, the defect's charge goes from +1 to 0. (+1/0) is shallow: no deeper state of its electron was found, and a hydrogen-like model with a calculated band mass of 0.48 free-electron masses binds it by roughly 0.05 eV. No negative state was found to be stable in the gap (but no starting structure put a second electron into the first one's distortion).", "Counting from the valence-band top, the study from r²SCAN's energies, in the same gap, has (+1/0) at 3.03 eV. That study's energy at a charge of 0 isn't plain r²SCAN's, whose self-interaction tends to spread a carrier. The trapped electron's energy is taken from its orbital, as calculated in the same structure without that carrier. Not all of that study's levels are settled.", "At a charge of +1, it has 2 Sb at 2.04 Å, where O had 2 Sb at 1.91 Å.", "At a charge of −1 the extra electrons spread widely from each of the search's usual starting structures that settled in PBEsol, whose conduction band lies too low. So four distorted starting structures were relaxed again at a k-point where that band lies 0.60 eV higher. The lowest structure that kept those electrons localised was relaxed in r²SCAN at the usual k-point, and kept them there too.", "A shallow level's depth isn't the hybrid's own, since the model takes its mass and permittivity from the study in r²SCAN. HSE06 often makes so wide a gap too narrow, by a few tenths of an eV or, in the widest, by over 2 eV, so levels may lie further from one edge or both than is given, and one just inside the true gap may be missed.", "The remaining notes are on the crystal's structure and ground state.", "The crystal lies 24 meV per atom above another structure of this formula, one from our own calculations in space group P2_1/c, whose strongest bonds, judged by their lengths, form layers."], "on_the_method": {"known_error": "This sort of defect wasn't checked systematically, but donors' levels deeper than 0.1 eV were 0.3 eV from measured ones on average, and anion vacancies' 0.5 eV."}}, "run_times": {"this_property": ["Our DFT code, r²SCAN single point (8 atoms, 100 k-points): 8 s on 4 vCPUs (Intel Xeon 6975P-C).", "Our DFT code, HSE06 single point with band energies (8 atoms, 100 k-points, bands at 2 k-points): 24 s on 16 vCPUs (Intel Xeon).", "Our DFT code, r²SCAN single point with band energies (8 atoms, 196 k-points, bands at 4 k-points): 11 s on 4 vCPUs (Intel Xeon).", "Our DFT code, r²SCAN DFPT Γ-point phonons, permittivity and Born charges with their ground state (8 atoms, 144 k-points, further k-points of its own for the field's response): 36 s on 16 vCPUs (Intel Xeon).", "pydefect, finite-size charge corrections, 16 runs: 2 to 4 s each on 4 vCPUs, summing to 45 s.", "Its runs, timed or not, include those on the perfect crystal, and the semilocal search for the defect's structures."]}}